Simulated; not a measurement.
{"property": "how strain changes a hop's barrier", "host": "quartz-type GeO2", "formula": "GeO2", "defect": "an interstitial In", "symbol": "In_i", "method": "Plane-wave PAW DFT, in a supercell of 126 sites with one k-point away from Γ, Gaussian smearing of 0.01 eV and no symmetry, at 0 K and without vibrations, dispersion or spin–orbit coupling. The starts are the lowest form and the highest saddle of the lowest path for long-range travel that a search with elastic bands had found in r²SCAN, without strain and with an older build. r²SCAN relaxed the atoms to 0.005 eV/Å without strain, and to 0.01 at each strain of the series. The saddle, to twice those forces, came from a minimum-mode search that tested its curvature and order once but not its ends, and was mostly followed by relaxations across that mode and our own Newton steps along it. HSE06 and PBEsol each moved the atoms again, without strain. Each method has its own lattice and elastic constants, and its cutoff's middle is 570 eV in r²SCAN, 510 eV in HSE06 and 510 eV in PBEsol. Each relaxed cell was searched for lower electronic states. A strained one starts from the unstrained structure and magnetic order, so another form may come lower under strain. Dipoles come from the stress less the perfect supercell's, averaged over the defect's own symmetry. Charged formation energies have Kumagai and Oba's correction, with r²SCAN's static permittivity and its slope in the strain. Their dipoles take the band edge's own slope, in place of the program's estimated offset. A barrier is a plain difference of energies.", "known_error": "This kind missed its check against measurements. The main methods missed five measured migration volumes, all small, by 93% of their mean size on average. Only one was in a host with a gap, germanium, where r²SCAN has the right sign but over twice the size. No saddle's anisotropy was checked. A migration volume can depend on the supercell's size, mostly in oxides and Ge. In r²SCAN a larger supercell changed 13 of 77 migration volumes by over 10% and 0.5 Å³, with a median of 19% among those. Ten of them were among the 32 in oxides, and two among the five in Ge.", "definitions": "Strain and stress are positive in tension. The conventional cell's a lies along x and its b in the plane of x and y, and tensors are listed as xx, yy, zz, yz, xz and xy. The elastic dipole is minus the formation energy's slope in the strain, with the atoms' chemical potentials fixed. The relaxation volume is that energy's slope in the pressure, where 1 Å³ is 6.24 meV/GPa. It's the crystal's change of volume at a fixed number of sites. An atom's listed neighbours are only its nearest, and may leave out bonds that are over about a tenth longer. A charged defect's values depend on where its electrons go, and have the Fermi level tied to the valence band's top unless they name the conduction band. Where a strain splits either edge, dipoles and slopes take its mean. The barrier is the saddle's energy over the lowest form's, which needn't lie beside it, and leaves out the defect's formation. The migration dipole is the saddle's less the mean over the lowest form's orientations, and a positive migration volume means that pressure raises the barrier. Under biaxial strain the crystal is a film on the named plane with a free face, and under uniaxial stress a bar along the named direction with free sides, both by linear elasticity. Slopes are for the printed orientation under each equivalent plane or direction. The series takes at each sign the one that lowers the energy most, as if the defect could turn, and does so for the form and the saddle separately, so it gives the easiest copy of this hop, which needn't be enough for long-range travel. The barrier's slopes hold only while a strain splits the lowest form's orientations by less than kT.", "notes": ["Another form lay within 0.15 eV of the lowest, and could fall below it under strain.", "This charge needn't be the stable one at a given Fermi level.", "Without strain, one such path runs only along one line, or any equivalent one, and the search found none as low that spreads further.", "The test that the saddle is of first order didn't settle."], "host_crystal": {"space_group": "P3_121", "a_b_c_Å": {"r²SCAN": [4.987, 4.987, 5.675], "HSE06": [5.066, 5.066, 5.698], "PBEsol": [4.989, 4.989, 5.691]}, "volume_per_atom_Å3": {"r²SCAN": 13.58, "HSE06": 14.07, "PBEsol": 13.63}, "bulk_modulus_GPa": {"r²SCAN": 40, "HSE06": 37, "PBEsol": 36}, "elastic_constants_in_r²SCAN_GPa": {"C11": 62, "C12": 24, "C13": 25, "C33": 111, "C44": 34, "C66": 19}, "band_gap_eV": {"r²SCAN": 4.22, "HSE06": 5.51, "PBEsol": 3.38}, "gap_under_pressure_meV_per_GPa": {"r²SCAN": 41.7, "HSE06": 56.0, "PBEsol": 31.1}}, "lowest_form": {"charge": 3, "net_spin_μB": 0, "structure_in_r²SCAN": {"point_group_within_0.1_Å": "2", "in_words": "One In lies between the sites, with 6 O at 2.10 to 2.29 Å and 2 Ge at 2.88 Å. The host's other largest moves are O by 0.39 Å, O by 0.39 Å, O by 0.36 Å and O by 0.36 Å.", "nearest_atoms_Å": ["In 0.00 0.00 0.00", "O 2.06 0.20 0.36", "O -1.21 -1.69 -0.34", "O -1.35 1.14 -1.32", "O -0.30 1.74 1.33", "O -0.98 -0.62 1.98", "O 1.03 0.56 -1.96", "Ge -2.37 -1.29 1.02", "Ge 2.31 1.42 -0.99"]}, "Bader_charges_and_volumes_in_r²SCAN": "In +2.01 e and 12.2 Å³; the perfect host's Ge +2.56 e and 7.6 Å³; the perfect host's O -1.28 e and 16.6 Å³", "elastic_dipole_eV": {"r²SCAN": [2.7, -0.8, 4.4, -0.4, -0.6, 3.0], "HSE06": [1.1, -2.1, 2.6, -0.7, -1.2, 2.8], "PBEsol": [2.7, -0.4, 4.4, -0.3, -0.6, 2.7]}, "relaxation_volume_Å3": {"r²SCAN": 6.0, "HSE06": 0.2, "PBEsol": 7.5}, "relaxation_volume_with_the_Fermi_level_at_the_conduction_band_Å3": {"r²SCAN": 26.0, "HSE06": 27.2, "PBEsol": 22.5}}, "saddle": {"charge": 3, "net_spin_μB": 0, "structure_in_r²SCAN": {"point_group_within_0.1_Å": "1", "in_words": "One In lies between the sites, with 4 O at 2.04 to 2.12 Å. The host's other largest moves are Ge by 0.49 Å, O by 0.34 Å, Ge by 0.32 Å and O by 0.31 Å.", "nearest_atoms_Å": ["In 0.00 0.00 0.00", "O 1.70 -0.96 0.59", "O -1.67 -0.19 -1.27", "O -1.56 0.81 1.16", "O 1.51 1.40 -0.52", "O -0.91 -2.51 -0.39", "Ge 2.88 0.33 0.04", "Ge -2.91 0.35 -0.01"]}, "Bader_charges_and_volumes_in_r²SCAN": "In +1.99 e and 13.6 Å³", "elastic_dipole_eV": {"r²SCAN": [5.0, -3.4, 3.3, 1.0, 2.2, 0.3], "HSE06": [3.8, -2.0, 1.6, 0.3, 0.3, 0.3], "PBEsol": [4.8, -3.1, 3.5, 1.0, 2.4, 0.4]}, "relaxation_volume_Å3": {"r²SCAN": 5.0, "HSE06": 4.4, "PBEsol": 5.7}, "relaxation_volume_with_the_Fermi_level_at_the_conduction_band_Å3": {"r²SCAN": 25.1, "HSE06": 31.3, "PBEsol": 20.7}}, "hop": {"largest_moves_between_its_ends": "In by (-0.6, -1.2, 1.9) Å", "barrier_eV": {"r²SCAN": 0.44, "HSE06": 0.39, "PBEsol": 0.43}, "migration_dipole_eV": {"r²SCAN": [4.0, -4.3, -1.1, 1.0, 2.2, 0.3], "HSE06": [4.3, -1.5, -1.0, 0.3, 0.3, 0.3], "PBEsol": [3.6, -4.4, -0.9, 1.0, 2.4, 0.4]}, "migration_volume_Å3": {"r²SCAN": -1.2, "HSE06": 4.0, "PBEsol": -2.0}, "slopes_of_the_barrier": {"meV_per_%_of_biaxial_strain": {"(0 0 1)": {"r²SCAN": -2, "HSE06": -32, "PBEsol": 3}}, "meV_per_%_of_strain_under_uniaxial_stress": {"[1 0 0]": {"r²SCAN": -56, "HSE06": -49, "PBEsol": -52}, "[1 1 0]": {"r²SCAN": 24, "HSE06": 3, "PBEsol": 24}, "[0 1 0]": {"r²SCAN": 30, "HSE06": 10, "PBEsol": 32}}}, "classical_rates_with_an_assumed_prefactor_of_1e13_per_s": {"at_400_°C": {"log10_of_hops_per_s": {"r²SCAN": 9.7, "HSE06": 10.0, "PBEsol": 9.8}, "factor_at_1_GPa_of_pressure": {"r²SCAN": 1.1, "HSE06": 0.65, "PBEsol": 1.2}, "range_of_the_methods_in_decades": 0.3}}}, "agreement_of_the_methods": "Each of the defect's volumes and slopes has 3 methods. Of the 9 that aren't close to zero, they differ on the sign of 2 (the migration volume and the biaxial slope for the barrier on (0 0 1)), and their range is a median 69% of the largest size.", "series_in_r²SCAN": {"hydrostatic_pressure": {"volume_change_%": [-1.5, 0.0, 1.5], "pressure_GPa": [0.62, 0.0, -0.58], "lowest_form": {"mean_distance_from_In_to_its_6_nearest_O_Å": [2.2, 2.201, 2.203]}, "saddle": {"mean_distance_from_In_to_its_4_nearest_O_Å": [2.095, 2.092, 2.08]}, "barrier_eV": [0.43, 0.436, 0.435]}, "biaxial_strain_on_(0 0 1)": {"strain_%": [-2.0, -1.0, 0.0, 1.0, 2.0], "stress_GPa": [-1.6, -0.77, 0.0, 0.72, 1.4], "volume_change_per_unit_strain": 1.54, "lowest_form": {"mean_distance_from_In_to_its_6_nearest_O_Å": [2.199, 2.2, 2.201, 2.203, 2.205]}, "saddle": {"mean_distance_from_In_to_its_4_nearest_O_Å": [2.095, 2.096, 2.092, 2.081, 2.082]}, "barrier_eV": [0.421, 0.433, 0.436, 0.421, 0.395]}, "uniaxial_stress_along_[1 0 0]_unless_another_is_named": {"strain_%": [-1.0, 0.0, 1.0], "stress_GPa": [-0.51, 0.0, 0.51], "volume_change_per_unit_strain": 0.52, "lowest_form": {"direction": ["[0 1 0]", null, "[1 0 0]"], "mean_distance_from_In_to_its_6_nearest_O_Å": [2.202, 2.201, 2.202]}, "saddle": {"direction": ["[0 1 0]", null, "[1 0 0]"], "mean_distance_from_In_to_its_4_nearest_O_Å": [2.098, 2.092, 2.097]}, "barrier_eV": [0.45, 0.436, 0.403]}}, "run_times": ["r²SCAN relaxation and search for lower states of the perfect supercell, in the DFT code (126 atoms): 163 s on 8 vCPUs (AMD EPYC).", "r²SCAN relaxation and search for lower states, in the DFT code (127 atoms): 179 s on 8 vCPUs (AMD EPYC 9755).", "r²SCAN relaxations and searches for lower states under strain of the perfect supercell, in the DFT code, 4 runs (126 atoms): 282 to 510 s each on 8 vCPUs (AMD EPYC).", "r²SCAN relaxations and searches for lower states under strain, in the DFT code (127 atoms): 957 s on 8 vCPUs (AMD EPYC 9755).", "r²SCAN saddle search and search for lower states, in the DFT code (127 atoms): 1,087 s on 8 vCPUs (AMD EPYC 9755).", "r²SCAN saddle searches and searches for lower states under strain, in the DFT code (127 atoms): 2,311 s on 8 vCPUs (AMD EPYC 9755).", "HSE06 relaxation and search for lower states of the perfect supercell, in the DFT code (126 atoms): 28 s on one H200.", "HSE06 relaxation and search for lower states, in the DFT code (127 atoms): 26 s on one H100.", "HSE06 saddle search and search for lower states, in the DFT code (127 atoms): 57 s on one H100.", "PBEsol relaxation and search for lower states of the perfect supercell, in the DFT code (126 atoms): 83 s on 8 vCPUs (AMD EPYC).", "PBEsol relaxation and search for lower states, in the DFT code (127 atoms): 91 s on 8 vCPUs (AMD EPYC 9755).", "PBEsol saddle search and search for lower states, in the DFT code (127 atoms): 91 s on 8 vCPUs (AMD EPYC 9755)."]}